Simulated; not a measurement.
{"formula": "Sc2Zr3C4", "space_group": "C2/m", "property": "orbital make-up of the electronic states", "method": {"name": "r²SCAN, with Löwdin's projections of the states", "program": "our DFT code", "known_error": "In our tests on 61 crystals, our DFT code and VASP agreed within 0.05 eV on a centre and 1 point on a share nine times in ten, but another choice of orbitals often changes a share by 10 to 60% of itself, and typically moves a centre by 0.1 eV, or by 0.3 for an early metal's d and 0.7 for a metal's p."}, "notes": ["Our DFT code projects the states on free atoms' orbitals, made orthogonal by Löwdin's method, and our own script averages over energy, so counts and shares are approximate.", "A shell's centre is the mean energy of the middle 80% of its filled states, over all its element's atoms, and its marks are the means around their 10% and 90% points. Its count includes its share of the bonds, so a formally empty shell has one too.", "Energies are from the Fermi level, and states are counted down to −17 eV. A shell may have gaps between its marks, so its centre is a mean and needn't be a level. Weight in a distant band can pull a mark far out, and the centre too.", "Densities of states are of both spins, and are converged to about 5%, except beside narrow peaks and in dips. Those at the Fermi level are averaged over about 0.1 eV, so beside a steep edge they take in its tail.", "The rest of the states lies in shells that aren't named, such as most elements' outer s, or in no orbital, as between the atoms. Most metals' empty p shells aren't projected on, so their neighbours' counts and shares take in part of that weight.", "The d shell of Sc is wide enough to take in part of the neighbours' states, so its weight in the filled states and at the Fermi level can be too high."], "caution": "The crystal's structure or ground state is in some doubt; see the notes after the results.", "values": {"filled_shells": {"Sc 3d": {"electrons_per_atom": 1.7, "centre_eV": null, "lower_mark_eV": null, "upper_mark_eV": -0.4}, "Zr 4d": {"electrons_per_atom": 2.8, "centre_eV": null, "lower_mark_eV": null, "upper_mark_eV": -0.8}, "C 2p": {"electrons_per_atom": 3.4, "centre_eV": -2.29, "lower_mark_eV": -3.8, "upper_mark_eV": -1.1}}, "states_at_the_fermi_level_per_eV_per_atom": 0.27, "mean_states_per_eV_per_atom_in_ranges_from_the_fermi_level": {"−1.5 to 0 eV": 0.45, "−0.3 to 0 eV": 0.32, "0 to 0.3 eV": 0.26, "0 to 1.5 eV": 0.28}, "shares_at_the_fermi_level_percent": {"Zr 4d": 38, "Sc 3d": 30, "C 2p": 16, "the rest": 16}, "states_at_the_fermi_level_per_eV_per_atom_of_its_element": {"Sc 3d": 0.36, "Zr 4d": 0.31, "C 2p": 0.097}}, "structure": {"cell": {"a": 11.087, "b": 3.333, "c": 8.25, "beta": 120.56}, "sites": [["Sc", "4i", 0.3881, 0, 0.6112], ["Zr", "2a", 0, 0, 0], ["Zr", "4i", 0.2039, 0, 0.8094], ["C", "4i", 0.2059, 0, 0.301], ["C", "4i", 0.3988, 0, 0.0995]], "relaxed_in": "r²SCAN", "starting_structure": "a calculated one from the Alexandria database"}, "ground_state": {"method": "r²SCAN", "program": "our DFT code", "energy_above_hull_meV_per_atom": 16, "magnetic_order": "ferromagnetic", "kind_of_order_is_decided_in_this_method": false}, "notes_on_the_results": {"notes": ["Part of Sc 3d lies far down, among the s bands, which pull its lower mark down to −7.2 eV, and can pull its centre too, which comes out at −2.02 eV, so neither is given as a value.", "Part of Zr 4d lies far down, among the s bands, which pull its lower mark down to −8.5 eV, and can pull its centre too, which comes out at −2.82 eV, so neither is given as a value.", "Within 1.5 eV of the Fermi level the density of states, per eV and atom and averaged over about 0.1 eV, is highest (0.74) at the lower end of that range. Within 1.5 eV of the Fermi level it is lowest (0.25) at +0.10 eV.", "The remaining notes are on the crystal's structure and ground state.", "The magnetic order is undecided, since no order with opposed spins was tried. DFT often gives a metal weak moments that the real one lacks, so this one's may not be real."]}, "run_times": {"this_property": ["Our DFT code, r²SCAN single point with density of states (9 atoms, 12×12×12 k-mesh, 21×21×21 k-mesh for the density of states, spin-polarised): 4.3 min on 16 vCPUs (AMD EPYC)."]}}